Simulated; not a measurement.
{"formula": "RuS2", "space_group": "Pa-3", "property": "relaxed structure and ground state", "method": {"name": "r²SCAN+D4", "program": "dft", "in_general": "The crystal is relaxed with density functional theory in a plane-wave PAW code, using r²SCAN+D4, with spin. That is r²SCAN, a meta-GGA functional, with the D4 correction for dispersion forces. DFT starts from a learned potential's guess (PET-MAD or PET-OMat) where that lies near the starting structure, and from the starting structure too where the guess goes far. A few collinear magnetic orders are tried wherever a moment survives, and the relaxation keeps the starting symmetry unless such an order lowers it. All this is at 0 K, for perfectly ordered crystals, without zero-point energy, spin–orbit coupling or a Hubbard U. D4 adds an attraction between pairs of atoms, whose strength goes by their elements, their numbers of neighbours and their estimated charges, and a term for triples. For many elements the pairs' strength can change abruptly with the number of neighbours, which put steps of up to 40 meV per atom in the energies of their measured crystals as we scaled the cells. Such steps turned up with Be, Na, Mg, K, Ca, Cr, Mn, Fe, Co, Ni, Rb, Sr, Tc, Ru, Pd, In, Sn, Cs, Ba, Eu, Re, Os, Tl and Pb, though seldom with some of them. Smaller ones, of up to about 7 meV per atom, also turned up with some of the other elements, most often Mo and W."}, "notes": ["The dispersion term of r²SCAN+D4 can change abruptly with an atom's number of neighbours. As we scaled measured crystals' cells, this put steps of up to 19 meV per atom in the energies of some with Ru. We didn't check this crystal or its elements' references for such a step. One could make its cell and energy wrong."], "values": {"volume_Å3_per_atom": 14.75, "density_g_per_cm3": 6.2, "formation_energy_eV_per_atom": -0.75, "band_gap_eV": 0.88, "least_direct_gap_eV": 1.15, "magnetic_order": "none"}, "structure": {"cell": {"a": 5.615}, "sites": [["Ru", "4a", 0, 0, 0], ["S", "8c", 0.3879, 0.3879, 0.3879]], "relaxed_in": "r²SCAN+D4", "starting_structure": "a measured one from the Crystallography Open Database", "before_relaxation": {"space_group": "Pa-3", "cell": {"a": 5.611}, "sites": [["Ru", "4a", 0, 0, 0], ["S", "8c", 0.3883, 0.3883, 0.3883]]}}, "measured": ["Measured at an unlisted temperature: a = 5.611 Å (Lutz et al., Acta Crystallographica C, 1990; COD 9016356). The relaxed volume is 0.2% larger. In the measured cell, the relaxed fractional coordinates put every atom within 0.01 Å of its measured place."], "notes_on_the_results": {"notes": ["Relaxed RuS₂: space group Pa-3, 12 atoms in the primitive cell, 14.75 Å³ per atom, 6.20 g/cm³", "Neighbours: Ru has 6 S at 2.35 Å [RuS₆ octahedron, angles 86 to 94°]. S has 1 S at 2.18 Å and 3 Ru at 2.35 Å. The shortest Ru–Ru distance is 3.97 Å.", "Formation energy: −0.750 eV per atom, from hcp Ru (space group P6_3/mmc) and orthorhombic S₈ (space group Fddd).", "Magnetism: no moments survive from a start with parallel spins.", "Band gap (r²SCAN+D4): 0.88 eV, indirect, from a point near k = (0.45, 0, 0) to Γ. The least direct gap is 1.15 eV, at Γ. Here k is in the reciprocal axes of the conventional cell."]}, "run_times": {"this_calculation": ["r²SCAN+D4 single point, 3 runs (12 atoms): from 4 s (250 k-points) to 12 s (54 k-points, spin-polarised) on 4 vCPUs, summing to 24 s.", "r²SCAN+D4 relaxation (12 atoms, 5×5×5 k-mesh, 5 steps): 16 s on 4 vCPUs (AMD EPYC).", "r²SCAN+D4 single point with band energies, 3 runs (12 atoms, 128 k-points): from 7 s (bands at 13 k-points) to 8 s (bands at 59 k-points) on 4 vCPUs, summing to 22 s.", "Together these used 4.1 vCPU-minutes."]}}